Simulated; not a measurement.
{"formula": "C16H13NO2S", "space_group": "Cc", "property": "relaxed structure and formation energy", "method": {"name": "r²SCAN+rVV10", "program": "dft", "known_error": "On molecular and organic crystals with hydrogen in our tests, none with a Hubbard U, it put 14 formation energies 0.1 eV per atom below their measured enthalpies, and made volumes 5% too small, on average. Its competing phases and elements may have used any of our builds. Put on one zero, their energies agreed within 0.13 meV per atom in nine of ten, but about one magnetic run in fifty ended in another state."}, "notes": ["The hull is built from a list of measured and predicted phases of these elements, in the same method. Most of those were relaxed by a learned potential and then loosely by DFT, which in a few left the potential's cell as it was.", "The formation energy leaves out zero-point energy, which matters with so much hydrogen.", "The cohesive energy is relative to free atoms, and not to free molecules.", "An organic compound can lie far above the hull and still keep, since its bonds change only over high barriers.", "The groups are judged by their atoms' distances, and leave out bonds to metals.", "A label such as C1 counts that element's sites, in the structure's order.", "The formation energy is relative to graphite, H₂ molecules, O₂ molecules, N₂ molecules and orthorhombic S₈.", "Our list of phases has no other structure of this formula, so none was compared.", "In a crystal of molecules, the gap in r²SCAN+rVV10 was typically 35 to 45% narrower than by G₀W₀ in our tests."], "structure": {"cell": {"a": 10.776, "b": 13.148, "c": 8.962, "beta": 95.71}, "sites": [["C", "4a", 0, 0.0189, 0], ["C", "4a", 0.059, 0.3112, 0.33], ["C", "4a", 0.0959, 0.1773, 0.5214], ["C", "4a", 0.1044, 0.2798, 0.4764], ["C", "4a", 0.1431, 0.1493, 0.6657], ["C", "4a", 0.1605, 0.353, 0.576], ["C", "4a", 0.1709, 0.4611, 0.5268], ["C", "4a", 0.2008, 0.2209, 0.7656], ["C", "4a", 0.2077, 0.3223, 0.7182], ["C", "4a", 0.2553, 0.1908, 0.9162], ["C", "4a", 0.2665, 0.2635, 0.0327], ["C", "4a", 0.2992, 0.0918, 0.9448], ["C", "4a", 0.3218, 0.2331, 0.1697], ["C", "4a", 0.354, 0.0614, 0.0858], ["C", "4a", 0.3645, 0.1345, 0.1966], ["C", "4a", 0.4065, 0.2239, 0.4084], ["H", "4a", 0.0866, 0.0543, 0.0468], ["H", "4a", 0.0802, 0.4925, 0.4849], ["H", "4a", 0.2098, 0.4917, 0.1199], ["H", "4a", 0.1357, 0.0712, 0.7018], ["H", "4a", 0.23, 0.3396, 0.0163], ["H", "4a", 0.255, 0.378, 0.7925], ["H", "4a", 0.2305, 0.4663, 0.4351], ["H", "4a", 0.294, 0.0367, 0.8549], ["H", "4a", 0.3539, 0.2192, 0.5059], ["H", "4a", 0.3894, 0.015, 0.6058], ["H", "4a", 0.4418, 0.5008, 0.5885], ["H", "4a", 0.4495, 0.4286, 0.422], ["H", "4a", 0.5009, 0.2524, 0.4388], ["O", "4a", 0.3426, 0.2896, 0.2976], ["O", "4a", 0.4136, 0.125, 0.3418], ["N", "4a", 0.0249, 0.3406, 0.211], ["S", "4a", 0.0273, 0.0912, 0.3888]], "relaxed_in": "r²SCAN+rVV10", "before_relaxation": {"source": "a measured one from the Crystallography Open Database", "space_group": "Cc", "cell": {"a": 11.283, "b": 13.226, "c": 9.239, "beta": 98.35}, "sites": [["C", "4a", 0, 0.0211, 0], ["C", "4a", 0.0501, 0.3061, 0.3334], ["C", "4a", 0.0877, 0.1756, 0.5246], ["C", "4a", 0.0972, 0.2761, 0.4804], ["C", "4a", 0.1358, 0.1486, 0.6666], ["C", "4a", 0.1542, 0.3493, 0.5769], ["C", "4a", 0.164, 0.4565, 0.5277], ["C", "4a", 0.1943, 0.22, 0.7634], ["C", "4a", 0.202, 0.3196, 0.7158], ["C", "4a", 0.2497, 0.1898, 0.9133], ["C", "4a", 0.2577, 0.2599, 0.0285], ["C", "4a", 0.2963, 0.0927, 0.9404], ["C", "4a", 0.3137, 0.2295, 0.163], ["C", "4a", 0.3514, 0.0628, 0.0783], ["C", "4a", 0.3599, 0.133, 0.1875], ["C", "4a", 0.3957, 0.2188, 0.3978], ["H", "4a", 0.0775, 0.0444, 0.0438], ["H", "4a", 0.1257, 0.4631, 0.4283], ["H", "4a", 0.1255, 0.4995, 0.0893], ["H", "4a", 0.129, 0.0823, 0.6976], ["H", "4a", 0.2261, 0.3247, 0.0141], ["H", "4a", 0.2407, 0.3674, 0.7799], ["H", "4a", 0.2469, 0.4747, 0.5338], ["H", "4a", 0.2902, 0.0465, 0.8638], ["H", "4a", 0.3512, 0.2103, 0.4793], ["H", "4a", 0.3813, 0.0024, 0.5953], ["H", "4a", 0.4523, 0.4941, 0.5752], ["H", "4a", 0.4612, 0.4272, 0.4371], ["H", "4a", 0.4733, 0.2477, 0.4348], ["O", "4a", 0.3317, 0.2846, 0.2903], ["O", "4a", 0.411, 0.1236, 0.3313], ["N", "4a", 0.0152, 0.3316, 0.2165], ["S", "4a", 0.0164, 0.0898, 0.3956]]}}, "values": {"formation_energy_eV_per_atom": -0.074, "energy_above_hull_meV_per_atom": 233, "cohesive_energy_eV_per_atom": 5.14, "band_gap_eV": 2.39, "gap_is_direct": false, "least_direct_gap_eV": 2.49, "density_g_per_cm3": 1.49, "volume_Å3_per_atom": 9.57, "magnetic_order": "none", "covalent_groups_of_non_metals_per_formula_unit": {"C16H13NO2S": 1}, "dimensions_of_bonding": 0, "is_polar": true, "nearest_neighbours_Å": {"C–H": 1.08, "C–N": 1.16, "C–O": 1.36, "C–C": 1.37, "C–S": 1.75}, "neighbours": {"C1": "3 H at 1.09 Å and 1 S at 1.80 Å", "C2": "1 N at 1.16 Å and 1 C at 1.42 Å (N–C–C 177°)", "C3": "2 C at 1.39 and 1.41 Å (119° apart) and 1 S at 1.75 Å", "C4, C6, C8 and C10": "3 C at 1.38 to 1.49 Å", "C5, C9, C11, C12 and C14": "1 H at 1.08 Å and 2 C at 1.37 to 1.41 Å (C–C–C 117 to 122°)", "C7": "3 H at 1.09 Å and 1 C at 1.49 Å", "C13 and C15": "1 O at 1.36 to 1.37 Å and 2 C at 1.37 to 1.39 Å", "C16": "2 H at 1.09 Å (111° apart) and 2 O at 1.44 Å (O–C–O 107°)", "H1, H2, H3, H4, H5, H6, H7, H8, H9, H10, H11, H12 and H13": "1 C at 1.08 to 1.09 Å", "O1 and O2": "2 C at 1.36 to 1.44 Å (106° apart)", "N": "1 C at 1.16 Å", "S": "2 C at 1.75 and 1.80 Å (103° apart)"}, "lowest_mixture_of_other_formulas": [{"formula": "C", "share_of_atoms": 0.447}, {"formula": "CH4", "space_group": "I-43m", "share_of_atoms": 0.189, "formation_energy_eV_per_atom": -0.258, "structure_is_from": "the Materials Project"}, {"formula": "H2O", "space_group": "R-3", "share_of_atoms": 0.182, "formation_energy_eV_per_atom": -1.067, "structure_is_from": "the Materials Project"}, {"formula": "(NH4)2S", "space_group": "Fm-3m", "share_of_atoms": 0.125, "formation_energy_eV_per_atom": -0.377, "structure_is_from": "OQMD"}, {"formula": "(NH4)2S5", "space_group": "P2_1/c", "share_of_atoms": 0.057, "formation_energy_eV_per_atom": -0.3, "structure_is_from": "the Materials Project"}], "energy_above_that_mixture_meV_per_atom": 233}, "measured": ["The calculation began from the structure of COD 7213419 (Ram et al., Journal of the Chemical Society, Perkin Transactions 1, 2000, doi:10.1039/b005572g)."], "notes_on_the_results": {"notes": ["DFT reaches this structure both by itself and after a learned potential has taken the relaxation's first steps. No distortion of lower symmetry was looked for, except any that an order of spins or orbitals brings, so the crystal may be unstable against one.", "Its volume ends 7% smaller than in the measured structure from which it began. The calculation leaves out thermal and zero-point expansion.", "The strongest bonds, judged by their lengths, form separate C₁₆H₁₃O₂NS groups, and the shortest contact between those is H–H at 2.22 Å. Between atoms other than H it is C–N at 3.00 Å.", "No moments survive from a start with parallel spins.", "The band gap is indirect, from the zone-boundary point k = (0, 1, 0) to a point near k = (0.66, 0.11, −0.55). The least direct gap lies at the zone-boundary point k = (0, 1, 0). Here k is in the reciprocal axes of the conventional cell."]}, "run_times": {"relaxation_and_ground_state": ["The learned potential PET-MAD, first guess at the structure, which DFT may not use (66 atoms): 29 s on 4 vCPUs (Intel Xeon).", "r²SCAN+rVV10 single point, 2 runs (66 atoms, 18 k-points, spin-polarised): 28 to 40 s each on 16 vCPUs (Intel Xeon).", "r²SCAN+rVV10 relaxation, 5 runs (66 atoms): from 11 s (12 k-points, 2 steps) to 49 s (18 k-points, 13 steps) on 16 vCPUs (Intel Xeon), summing to 2.7 min.", "r²SCAN+rVV10 single point with band energies, 3 runs (66 atoms, 16 k-points): from 27 s (bands at 15 k-points) to 49 s (bands at 53 k-points) on 16 vCPUs (Intel Xeon), summing to 1.8 min.", "Together these used 93 vCPU-minutes."]}}